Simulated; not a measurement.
{"formula": "Bi7Ta3O18", "space_group": "P1", "property": "elastic stiffness", "method": {"name": "r²SCAN, from the stresses under strains of about 1% with the atoms relaxed, at 0 K", "program": "dft", "known_error": "In our tests of r²SCAN on semiconductors and insulators without moments, the bulk modulus was typically 6% from the measured one (167 crystals), and the shear modulus 4%, mostly too high (57)."}, "notes": ["The constants are the independent ones, in Voigt's notation, with x along a and y in the plane of a and b.", "The first three moduli are a polycrystal's, as Hill's means of Reuss's and Voigt's bounds, and they give the sound speeds and the Debye temperature. The hydrostatic bulk modulus is a single crystal's, in the limit of zero pressure. The minimum conductivity is Cahill's estimate of what vibrations alone would carry in the same solid fully disordered, at high temperature, and isn't the crystal's.", "An elastically stable crystal can still have unstable vibrations.", "The values leave out spin–orbit coupling.", "The remaining notes are on the crystal's structure and ground state.", "With spin–orbit coupling a gap in r²SCAN is usually too narrow, so it needn't be nearer the real one than the gap without."], "caution": "Some of these results are doubtful; see the notes after them.", "values": {"bulk_modulus_GPa": 82.7, "shear_modulus_GPa": 48.5, "young_modulus_GPa": 122, "poisson_ratio": 0.25, "elastically_stable": true, "elastic_constants_GPa": {"C11": 179, "C12": 68.3, "C13": 41.0, "C22": 260, "C23": 45.6, "C33": 128, "C44": 44.0, "C55": 30.3, "C66": 63.4, "C14": 0.7, "C15": 15.0, "C16": 0.1, "C24": 0.5, "C25": 19.4, "C26": -1.3, "C34": 4.4, "C35": 30.7, "C36": 0.0, "C45": 2.1, "C46": 11.8, "C56": 0.8}, "density_g_per_cm3": 9.28, "hydrostatic_bulk_modulus_GPa": 68.0, "bulk_modulus_bounds_GPa": [68.0, 97.4], "shear_modulus_bounds_GPa": [42.0, 55.0], "universal_anisotropy_index": 2.0, "bulk_over_shear_modulus": 1.71, "young_moduli_along_x_y_z_GPa": [153, 224, 91.9], "linear_compressibilities_along_x_y_z_per_TPa": [3.76, 2.24, 8.71], "longitudinal_sound_speed_km_per_s": 3.99, "transverse_sound_speed_km_per_s": 2.29, "mean_sound_speed_km_per_s": 2.54, "debye_temperature_K": 309, "minimum_lattice_thermal_conductivity_W_per_m_K": 0.79}, "measured": ["Measured on Bi7Ta3O18 (phase not stated): density 9.395 g/cm³ (from XRD lattice parameters)."], "structure": {"cell": {"a": 6.656, "b": 7.613, "c": 16.687, "alpha": 103.15, "beta": 94.25, "gamma": 90.06}, "sites": [["Bi", "1a", 0, 0, 0], ["Bi", "1a", 0.0026, 0.4813, 0.9765], ["Bi", "1a", 0.1321, 0.0335, 0.5847], ["Bi", "1a", 0.13, 0.541, 0.6197], ["Bi", "1a", 0.3002, 0.9045, 0.7991], ["Bi", "1a", 0.3578, 0.3891, 0.7959], ["Bi", "1a", 0.4679, 0.7556, 0.0162], ["Bi", "1a", 0.475, 0.2535, 0.0176], ["Bi", "1a", 0.6166, 0.8047, 0.6161], ["Bi", "1a", 0.6298, 0.2926, 0.5884], ["Bi", "1a", 0.669, 0.0986, 0.2011], ["Bi", "1a", 0.7205, 0.5941, 0.1899], ["Bi", "1a", 0.9016, 0.7033, 0.4118], ["Bi", "1a", 0.9589, 0.2158, 0.4049], ["Ta", "1a", 0.1914, 0.8428, 0.1882], ["Ta", "1a", 0.1951, 0.3411, 0.1903], ["Ta", "1a", 0.4183, 0.4611, 0.4168], ["Ta", "1a", 0.4239, 0.9565, 0.412], ["Ta", "1a", 0.8286, 0.6462, 0.7935], ["Ta", "1a", 0.8341, 0.1417, 0.7908], ["O", "1a", 0.1235, 0.579, 0.7599], ["O", "1a", 0.1284, 0.1779, 0.7781], ["O", "1a", 0.1181, 0.505, 0.4341], ["O", "1a", 0.1242, 0.9271, 0.4445], ["O", "1a", 0.1346, 0.5979, 0.2008], ["O", "1a", 0.1623, 0.3143, 0.0608], ["O", "1a", 0.1652, 0.7391, 0.0618], ["O", "1a", 0.2417, 0.0778, 0.1607], ["O", "1a", 0.2881, 0.8225, 0.6655], ["O", "1a", 0.303, 0.9275, 0.2994], ["O", "1a", 0.3085, 0.9813, 0.9653], ["O", "1a", 0.3178, 0.3677, 0.298], ["O", "1a", 0.3159, 0.472, 0.9349], ["O", "1a", 0.3338, 0.3243, 0.6476], ["O", "1a", 0.3578, 0.2192, 0.4376], ["O", "1a", 0.4573, 0.9778, 0.5374], ["O", "1a", 0.4606, 0.563, 0.5369], ["O", "1a", 0.4711, 0.6983, 0.3953], ["O", "1a", 0.491, 0.3665, 0.1561], ["O", "1a", 0.4911, 0.7873, 0.1579], ["O", "1a", 0.5479, 0.1001, 0.8021], ["O", "1a", 0.5536, 0.7029, 0.803], ["O", "1a", 0.6449, 0.038, 0.0727], ["O", "1a", 0.695, 0.0068, 0.4013], ["O", "1a", 0.6994, 0.4033, 0.4058], ["O", "1a", 0.7376, 0.5296, 0.0646], ["O", "1a", 0.7779, 0.5395, 0.6686], ["O", "1a", 0.7758, 0.1379, 0.6722], ["O", "1a", 0.7986, 0.4099, 0.8207], ["O", "1a", 0.8816, 0.7814, 0.5387], ["O", "1a", 0.8883, 0.8817, 0.764], ["O", "1a", 0.9041, 0.1603, 0.912], ["O", "1a", 0.9112, 0.8941, 0.1972], ["O", "1a", 0.9152, 0.2989, 0.2018], ["O", "1a", 0.9311, 0.7472, 0.9067], ["O", "1a", 0.9696, 0.2573, 0.5331]], "relaxed_in": "r²SCAN", "starting_structure": "a measured one from the Crystallography Open Database"}, "ground_state": {"method": "r²SCAN", "program": "dft", "energy_above_hull_meV_per_atom": 2, "magnetic_order": "none"}, "notes_on_the_results": {"notes": ["The crystal is so anisotropic that its polycrystal's bulk modulus, and what follows from that, is only a rough guide.", "The remaining notes are on the crystal's structure and ground state.", "The ground state's band edges weren't searched for again with spin–orbit coupling, so its gap with that may be too wide.", "Without spin–orbit coupling, a wide gap in r²SCAN of an oxide of Bi is typically within about 10% of the measured edge of absorption."]}, "run_times": {"this_property": ["r²SCAN relaxation in a fixed cell for the elastic constants, 13 runs (56 atoms, 32 k-points): from 9.1 min (5 steps) to 28 min (13 steps) on 16 vCPUs, summing to 3.3 h."]}}